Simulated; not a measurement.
{"material": "amorphous Si₅₈Mg₂₁P₂₁ oxide", "family": "silicate glasses and oxynitrides", "design": {"base": "Si", "second": "P", "second_percent": 21, "third": "Mg", "third_percent": 21, "fourth": null, "fourth_percent": 0, "nitrogen": 0}, "nominal_atomic_percent": {"Mg": 7.25, "O": 65.46, "P": 7.25, "Si": 20.03}, "method": "One cell of this glass, which learned potentials quenched from the melt and DFT then relaxed. One cell's values scatter about the glass's. Springs kept the hot anions from pairing. So fast a quench leaves more disorder than a real glass has, and the composition may really crystallise or unmix. VASP then calculated the cells in r²SCAN+rVV10 at one k-point, without spin. A cell counts as relaxed if no force is over 0.15 eV/Å. A learned potential proposes how the ions follow a strain or a field, and directions in which it slides are pinned. That can leave one cell's modulus a fifth too high. The moduli are Voigt's averages, an upper bound. Neighbours are counted within 1.32 times the cation's usual distance to its three nearest anions, and their means are over the cations. The mean bond length averages each kind of bond's median. The formation energy is from the elements' crystals and molecules, whose runs had their own cutoff and k-meshes, with no correction. The electrons' responses are plain r²SCAN's. The spectrum is of independent electrons on a finer mesh, with the empty bands raised by HSE06's shift. Tauc's line is fitted where α is 30,000 to 200,000 per cm, and no gap is given where it ends well below the cells' lowest transitions. The index is at 633 nm, from ε∞ in a finite field, with that spectrum's dispersion.", "check_against_measurements": {"summary": "Against measurements on dense films and bulk glasses of oxides and oxynitrides, this method's mean error, and its root-mean-square error in a change, were: density 1% low and 5% (45 cases); Young's modulus 18% low and 21% (29 cases); index 1% high and 3% (34 cases); dielectric constant κ 3% low and 37% (76 cases); Tauc gap 13% low and 23% (31 cases, and 1 with no value). Over amorphous materials of all sorts, they were 1% high and 2% for 50 bond lengths, and 1% high and 13% for 53 coordination numbers. No formation energy or thermal conductivity was compared.", "properties": {"density": {"bar": "met", "least_change_taken_as_resolved": "12%"}, "Young's modulus": {"bar": "missed, with an error in a change of 21% (23% among films), against a bar of 11% and 64% for predicting no change", "least_change_taken_as_resolved": "26%"}, "refractive index": {"bar": "missed, with an error in a change of 4.1% among films, against a bar of 3.5% and 19% for predicting no change", "least_change_taken_as_resolved": "7%"}, "dielectric constant κ": {"bar": "missed, with an error in a change of 37% (45% among films), against a bar of 15% and 90% for predicting no change", "least_change_taken_as_resolved": "57%"}, "Tauc gap": {"bar": "missed, with an error in a change of 23%, against a bar of 9% and 39% for predicting no change", "least_change_taken_as_resolved": "26%"}, "mean bond length": {"bar": "missed, with an error in a change of 2.7% among films, against a bar of 2% and 22% for predicting no change", "least_change_taken_as_resolved": "4%"}, "mean coordination number": {"bar": "missed, with an error in a change of 13% (15% among films), against a bar of 10% and 69% for predicting no change", "least_change_taken_as_resolved": "17%"}}}, "atoms_in_the_cell": {"Mg": 7, "O": 67, "P": 8, "Si": 20}, "density_g_per_cm3": 2.449, "youngs_modulus_gpa": 65.5, "mean_coordination": 4.114, "mean_bond_length_angstrom": 1.687, "formation_energy_ev_per_atom": -2.827, "static_dielectric_constant": 4.949, "refractive_index": 1.511, "tauc_gap_ev": 6.855, "bulk_modulus_gpa": 37.156, "shear_modulus_gpa": 27.151, "electronic_dielectric_constant": 2.257, "hse06_gap_between_levels_at_gamma_ev": 6.012, "failures": [], "structure_from_the_learned_potential": {"cubic_cell_side_angstrom": 11.178, "positions_angstrom": {"Mg": [[2.955, 5.308, 9.995], [8.442, 6.25, 0.386], [1.077, 3.228, 9.557], [2.384, 8.452, 10.564], [5.498, 8.778, 0.601], [8.344, 6.183, 7.865], [0.423, 8.582, 8.2]], "O": [[0.289, 3.042, 1.272], [7.043, 3.745, 2.676], [7.986, 8.143, 8.135], [2.551, 0.628, 10.439], [1.238, 10.735, 5.735], [2.575, 2.976, 2.53], [0.345, 1.417, 9.671], [8.926, 9.795, 9.876], [1.79, 8.749, 4.175], [1.565, 5.265, 2.003], [0.175, 4.715, 5.08], [8.81, 4.378, 8.303], [3.113, 6.76, 0.417], [7.832, 10.656, 7.828], [0.56, 11.137, 0.533], [0.038, 3.411, 7.461], [6.503, 2.187, 0.73], [6.72, 1.827, 7.498], [9.455, 9.867, 1.081], [2.811, 0.968, 4.156], [5.214, 0.636, 5.744], [0.166, 9.952, 2.775], [2.67, 1.45, 6.798], [9.198, 3.497, 5.826], [4.979, 2.129, 3.188], [3.648, 9.601, 0.396], [6.183, 9.48, 5.13], [9.835, 3.536, 3.314], [7.206, 10.64, 0.43], [4.12, 5.71, 8.432], [2.871, 3.125, 8.657], [8.124, 8.267, 3.919], [0.713, 2.138, 5.24], [9.146, 6.529, 2.087], [9.283, 1.75, 7.813], [1.568, 8.283, 6.751], [10.695, 7.776, 3.816], [5.702, 8.777, 9.77], [10.051, 9.597, 7.666], [5.077, 0.465, 10.648], [6.516, 2.878, 5.084], [4.861, 4.603, 3.91], [5.882, 7.024, 4.222], [3.626, 9.683, 5.615], [3.442, 6.654, 3.226], [2.36, 3.88, 6.31], [10.058, 1.06, 2.259], [2.375, 3.769, 11.121], [1.338, 7.849, 1.989], [1.018, 10.083, 9.529], [3.355, 8.757, 8.901], [3.531, 0.665, 1.668], [4.599, 3.024, 6.8], [5.146, 7.783, 7.453], [8.901, 3.037, 0.94], [0.961, 5.182, 9.404], [4.192, 6.099, 5.928], [10.445, 6.728, 8.18], [0.769, 7.559, 9.918], [7.708, 8.213, 0.274], [5.157, 10.116, 7.679], [7.607, 1.188, 9.798], [5.93, 8.958, 2.45], [6.402, 5.698, 7.219], [10.021, 6.001, 10.534], [9.058, 5.863, 4.624], [7.099, 4.874, 0.264]], "P": [[3.14, 2.877, 7.225], [1.057, 0.228, 10.219], [4.994, 6.203, 7.307], [0.665, 8.544, 3.193], [8.707, 9.435, 8.257], [8.292, 9.569, 0.101], [11.088, 6.319, 9.521], [4.806, 8.857, 8.57]], "Si": [[5.868, 3.375, 3.683], [5.798, 2.041, 6.236], [3.715, 0.004, 0.227], [9.531, 3.319, 7.424], [3.471, 1.7, 2.875], [0.777, 3.572, 6.015], [1.738, 3.769, 1.396], [10.066, 2.698, 1.972], [4.57, 6.13, 4.309], [9.79, 4.425, 4.647], [9.152, 7.086, 3.526], [6.58, 0.903, 10.981], [6.495, 8.492, 3.844], [2.486, 6.579, 1.897], [2.06, 9.313, 5.72], [10.615, 10.878, 1.645], [1.834, 0.995, 5.42], [7.355, 3.559, 1.074], [7.908, 1.069, 8.233], [5.078, 10.221, 6.02]]}}, "structure_relaxed_by_dft": {"cubic_cell_side_angstrom": 11.164, "positions_angstrom": {"Mg": [[2.957, 5.295, 9.976], [8.429, 6.265, 0.396], [1.092, 3.212, 9.56], [2.372, 8.44, 10.546], [5.469, 8.729, 0.609], [8.329, 6.167, 7.847], [0.428, 8.553, 8.19]], "O": [[0.277, 3.058, 1.248], [7.02, 3.749, 2.661], [7.965, 8.12, 8.124], [2.549, 0.603, 10.397], [1.231, 10.709, 5.755], [2.548, 2.963, 2.539], [0.351, 1.409, 9.643], [8.883, 9.768, 9.867], [1.789, 8.746, 4.175], [1.559, 5.264, 1.998], [0.183, 4.721, 5.063], [8.799, 4.364, 8.305], [3.121, 6.757, 0.416], [7.83, 10.633, 7.808], [0.565, 11.125, 0.522], [0.048, 3.418, 7.455], [6.466, 2.212, 0.698], [6.725, 1.825, 7.486], [9.453, 9.859, 1.068], [2.788, 0.937, 4.142], [5.211, 0.64, 5.734], [0.175, 9.943, 2.77], [2.678, 1.447, 6.784], [9.198, 3.498, 5.821], [4.959, 2.125, 3.193], [3.635, 9.575, 0.399], [6.185, 9.462, 5.138], [9.818, 3.538, 3.305], [7.219, 10.657, 0.448], [4.112, 5.701, 8.416], [2.868, 3.121, 8.643], [8.117, 8.27, 3.897], [0.712, 2.137, 5.238], [9.156, 6.511, 2.088], [9.289, 1.738, 7.793], [1.579, 8.236, 6.747], [10.687, 7.779, 3.811], [5.693, 8.768, 9.767], [10.036, 9.557, 7.672], [5.074, 0.446, 10.623], [6.516, 2.886, 5.074], [4.844, 4.6, 3.908], [5.882, 7.016, 4.198], [3.626, 9.666, 5.621], [3.428, 6.655, 3.231], [2.369, 3.87, 6.294], [10.055, 1.067, 2.25], [2.393, 3.759, 11.112], [1.333, 7.845, 1.991], [0.996, 10.056, 9.513], [3.348, 8.756, 8.891], [3.516, 0.671, 1.648], [4.597, 3.02, 6.796], [5.144, 7.773, 7.459], [8.872, 3.029, 0.928], [0.955, 5.161, 9.413], [4.195, 6.106, 5.926], [10.433, 6.699, 8.17], [0.77, 7.534, 9.904], [7.681, 8.216, 0.305], [5.154, 10.106, 7.679], [7.606, 1.18, 9.778], [5.909, 8.977, 2.45], [6.392, 5.688, 7.214], [10.002, 6.002, 10.528], [9.047, 5.869, 4.627], [7.08, 4.899, 0.26]], "P": [[3.14, 2.873, 7.214], [1.054, 0.217, 10.192], [4.99, 6.2, 7.302], [0.672, 8.542, 3.195], [8.689, 9.408, 8.251], [8.272, 9.566, 0.115], [11.07, 6.296, 9.514], [4.799, 8.851, 8.566]], "Si": [[5.854, 3.373, 3.676], [5.801, 2.045, 6.227], [3.709, 11.157, 0.217], [9.528, 3.314, 7.419], [3.455, 1.686, 2.871], [0.779, 3.578, 6.003], [1.734, 3.765, 1.395], [10.045, 2.704, 1.96], [4.564, 6.13, 4.304], [9.779, 4.428, 4.638], [9.147, 7.085, 3.524], [6.57, 0.911, 10.959], [6.487, 8.493, 3.836], [2.483, 6.577, 1.894], [2.061, 9.287, 5.729], [10.61, 10.868, 1.639], [1.824, 0.983, 5.421], [7.332, 3.571, 1.06], [7.911, 1.061, 8.213], [5.077, 10.215, 6.017]]}}, "run_times": ["melt and quench on the learned potential PET-MAD-S 1.6 (with VASP's single points, to correct its pressure), 6 runs (97 to 102 atoms): 3,593 to 5,179 s each on 4 vCPUs (AMD EPYC, Intel Xeon).", "r²SCAN+rVV10 relaxation in VASP, 6 runs (97 to 102 atoms): 226 to 1,052 s each on 16 vCPUs (AMD EPYC, Intel Xeon).", "r²SCAN response to a field in VASP, 4 runs (97 to 102 atoms): 725 to 3,517 s each on 16 vCPUs (AMD EPYC, Intel Xeon).", "r²SCAN response to a field in VASP (again, by damped steps, as the Born charges had missed their sum rule) (102 atoms): 2,320 s on 16 vCPUs (AMD EPYC).", "r²SCAN+rVV10 force constants in VASP, 4 runs (97 to 102 atoms): 515 to 701 s each on 16 vCPUs (AMD EPYC).", "r²SCAN+rVV10 elastic constants in VASP, 6 runs (97 to 102 atoms): 815 to 1,233 s each on 16 vCPUs (AMD EPYC, Intel Xeon).", "HSE06 levels in VASP, 4 runs (97 to 102 atoms): 97 to 170 s each on 16 vCPUs (AMD EPYC, Intel Xeon).", "r²SCAN optical spectrum in VASP, 4 runs (97 to 102 atoms): 367 to 594 s each on 16 vCPUs (AMD EPYC)."]}